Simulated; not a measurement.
{"formula": "K2Pu3S6", "space_group": "C2/m", "property": "magnetic ground state among collinear orders", "method": {"name": "r²SCAN+rVV10", "program": "dft", "known_error": "On compounds of Ce, Yb and the actinides in our tests, it told rightly whether a magnet has a net moment or is an antiferromagnet in 29 of 41, and gave moments to 30 of 43 that have no magnetic order."}, "notes": ["The moments are spins alone, and a site's is that within a sphere whose radius is about 0.4 of its atom's shortest bond.", "A label such as Pu1 counts that element's sites, in the structure's order.", "The values with spin–orbit coupling rest on a further run, with no atom moved and the spins started along c. All the others leave it out. A small change in an actinide's spin doesn't show that the coupling matters little.", "The polarisation is averaged over about 0.1 eV.", "A partly filled 5f shell has several states in r²SCAN, and a calculation can end in one that is up to 0.1 eV per atom above the lowest, with another gap and another ranking of the magnetic orders.", "The moments on plutonium are the spins alone, without the orbital moment, which opposes the spin and is usually as large or larger. The real moments on plutonium, and their order, may be quite different, or they may vanish. With five 5f electrons plutonium's real moment is about 1 μB at most, and with six it is zero, so a larger spin here doesn't mean a larger real moment.", "r²SCAN+rVV10 can give a metal moments that are too large, or that the real one lacks, and can choose the wrong order."], "caution": "Some of these results are doubtful; see the notes after them.", "structure": {"cell": {"a": 7.09, "b": 12.143, "c": 7.67, "beta": 107.33}, "sites": [["K", "4g", 0, 0.1673, 0], ["Pu", "2c", 0, 0, 0.5], ["Pu", "4h", 0, 0.3352, 0.5], ["S", "4i", 0.2631, 0, 0.2985], ["S", "8j", 0.2318, 0.1704, 0.6966]], "relaxed_in": "r²SCAN+rVV10", "starting_structure": "a calculated one from the Alexandria database"}, "values": {"magnetic_order": "ferromagnetic", "kind_of_order_is_decided_in_this_method": false, "net_moment_μB_per_formula_unit": 14.0, "magnetisation_T": 0.52, "site_moments_μB": {"Pu1": 4.61, "Pu2": 4.45, "S1": -0.09, "S2": -0.1}, "spin_polarisation_at_fermi_level_percent": 100, "whole_band_gap_of_the_insulating_spin_eV": 3.34, "with_spin_orbit": {"sizes_of_spin_moments_μB": {"Pu": {"from": 4.26, "to": 4.41}}, "net_spin_moment_μB_per_formula_unit": 13.55}, "without_it_on_the_same_k_points": {"sizes_of_spin_moments_μB": {"Pu": {"from": 4.43, "to": 4.63}}, "net_spin_moment_μB_per_formula_unit": 14.0}, "list_of_orders": [{"order": "parallel spins", "energy_meV_per_magnetic_atom": 0}, {"order": "spins opposed in none of the Pu2–Pu2 pairs at 4.00 Å, none of the Pu1–Pu2 pairs at 4.07 Å and all of the Pu1–Pu1 pairs at 7.67 Å", "energy_meV_per_magnetic_atom": 0.0}, {"order": "spins opposed in all of the Pu2–Pu2 pairs at 4.00 Å, 1/3 of the Pu1–Pu2 pairs at 4.07 Å and none of the Pu1–Pu1 pairs at 7.67 Å", "energy_meV_per_magnetic_atom": 5.3}]}, "ground_state": {"method": "r²SCAN+rVV10", "program": "dft", "energy_above_hull_meV_per_atom": 15}, "notes_on_the_results": {"notes": ["By their coarse meshes of k-points, the list's energies can be several meV off.", "The magnetic order is undecided, since the lowest states are too close to rank with confidence. One of them has opposed spins and no net moment, and the values are for another.", "This is the lowest state found from 15 collinear starts. The list's distances and energies, per Pu, are from rougher runs with fewer k-points, on the structure relaxed from parallel spins. With the full k-points, and relaxed only where that promised a gain, the best other state lies 0.1 meV per Pu higher. The list leaves out further states, from +5.4 up.", "It is a half-metal, with its gap in the minority spin. r²SCAN puts the filled 5f levels of plutonium too high and the empty ones too low, which can close a gap, and then makes its magnetic order and spin polarisation unreliable.", "Spin–orbit coupling takes the ground state's density of states at the Fermi level from 0.47 to 1.05 per eV per atom. So large a change may come from a sharp peak, and is then unreliable."]}}